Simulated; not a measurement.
{"formula": "CaMgRh", "space_group": "Imma", "property": "relaxed structure and formation energy", "method": {"name": "r²SCAN", "program": "dft", "known_error": "On alloys and other crystals with few anions or none in our tests, it missed measured formation enthalpies by 0.05 eV per atom and volumes by 1.5% on average. Its competing phases and elements may have used any of our builds. Put on one zero, their energies agreed within 0.13 meV per atom in nine of ten, but about one magnetic run in fifty ended in another state."}, "notes": ["A learned potential took the relaxation's first steps, and DFT finished it. No distortion of lower symmetry was looked for, except any that an order of spins or orbitals brings, so the crystal may be unstable against one.", "The hull is built from a list of measured and predicted phases of these elements, in the same method. Most of those were relaxed by a learned potential and then loosely by DFT, which in a few left the potential's cell as it was.", "In our tests the cohesive energies of 22 transition metals missed by 0.4 eV per atom on average, and a compound carries its elements' errors in proportion.", "The states at the Fermi level are averaged over about 0.1 eV.", "The formation energy is relative to fcc Ca, hcp Mg and fcc Rh."], "caution": "Some of these results are doubtful; see the notes after them.", "values": {"formation_energy_eV_per_atom": -0.351, "energy_above_hull_meV_per_atom": 55, "cohesive_energy_eV_per_atom": 3.43, "band_gap_eV": 0.0, "states_at_fermi_level_per_eV_per_atom": 0.46, "unenhanced_sommerfeld_coefficient_mJ_per_K2_per_mol_of_atoms": 1.09, "density_g_per_cm3": 4.47, "volume_Å3_per_atom": 20.7, "magnetic_order": "none", "dimensions_of_bonding": 3, "is_polar": false, "nearest_neighbours_Å": {"Mg–Rh": 2.74, "Ca–Rh": 2.83}, "neighbours": {"Ca": "6 Rh (2 at 2.83 and 4 at 3.50 Å, the nearest two 63° apart), 2 Ca at 3.23 Å and 6 Mg (2 at 3.24 and 4 at 3.38 Å)", "Mg": "4 Rh at 2.74 Å, 2 Mg at 2.97 Å and 6 Ca (2 at 3.24 and 4 at 3.38 Å) [icosahedron]", "Rh": "4 Mg at 2.74 Å, 6 Ca (2 at 2.83 and 4 at 3.50 Å) and 2 Rh at 2.97 Å [distorted icosahedron]"}, "lowest_mixture_of_other_formulas": [{"formula": "Ca2MgRh2", "space_group": "Immm", "share_of_atoms": 0.556, "formation_energy_eV_per_atom": -0.423, "structure_is_from": "OQMD"}, {"formula": "CaMg2Rh", "space_group": "Pnma", "share_of_atoms": 0.444, "formation_energy_eV_per_atom": -0.385, "structure_is_by_analogy": true}], "energy_above_that_mixture_meV_per_atom": 55}, "structure": {"cell": {"a": 5.934, "b": 5.937, "c": 7.049}, "sites": [["Ca", "4e", 0, 0.25, 0.6589], ["Mg", "4c", 0.25, 0.25, 0.25], ["Rh", "4a", 0, 0, 0]], "relaxed_in": "r²SCAN", "before_relaxation": {"source": "a calculated one from the Alexandria database", "space_group": "Imma", "cell": {"a": 5.896, "b": 5.959, "c": 7.162}, "sites": [["Ca", "4e", 0, 0.25, 0.6545], ["Mg", "4c", 0.25, 0.25, 0.25], ["Rh", "4a", 0, 0, 0]]}}, "notes_on_the_results": {"notes": ["Another structure of this formula, one from OQMD in space group Pnma, lies 47 meV per atom below the crystal. That structure has a formation energy of −0.398 eV per atom and 20.9 Å³ per atom, and is listed with 12 atoms in its primitive cell. On its own mesh of k-points, that structure's gap is zero in r²SCAN.", "No lower state came from starting with parallel or opposed spins."]}, "run_times": {"relaxation_and_ground_state": ["The learned potential PET-MAD, first guess at the structure, which DFT may not use (6 atoms): 8 s on 4 vCPUs (AMD EPYC).", "r²SCAN single point, 11 runs: from 5 s (6 atoms, 288 k-points, light settings) to 16 s (12 atoms, 144 k-points, spin-polarised, light settings) on 4 vCPUs, summing to 1.8 min.", "r²SCAN single point, 2 runs (12 atoms, 144 k-points, spin-polarised, light settings): 6 to 17 s each on 16 vCPUs (AMD EPYC).", "r²SCAN relaxation (6 atoms, 300 k-points, 6 steps): 17 s on 4 vCPUs (Intel Xeon).", "r²SCAN single point with band energies (6 atoms, 7×7×7 k-mesh, bands at 280 k-points): 10 s on 16 vCPUs (Intel Xeon).", "Together these used 18 vCPU-minutes."]}}